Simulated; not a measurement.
{"formula": "MoPd7", "space_group": "I4/mmm", "property": "magnetic moments under pressure", "method": {"name": "r²SCAN, from cells of slightly less and more volume with the shape and atoms relaxed, at 0 K", "program": "dft", "known_error": "In our tests of r²SCAN on three strongly magnetic metals, the net moment's fall with pressure was within 12% of the measured one in two of them, but three times too small in YFe₂, and in 29 crystals whose d ln m/d ln V was 1 or more, another meta-GGA found no magnetic order in half, and typically differed by a factor of two in the rest."}, "notes": ["The remaining notes are on the crystal's structure and ground state.", "r²SCAN can give a metal moments that are too large, or that the real one lacks, and can choose the wrong order."], "caution": "The crystal's structure or ground state is in some doubt; see the notes after the results.", "structure": {"cell": {"a": 3.922, "c": 15.501}, "sites": [["Mo", "2a", 0, 0, 0], ["Pd", "2b", 0, 0, 0.5], ["Pd", "4e", 0, 0, 0.2513], ["Pd", "8g", 0, 0.5, 0.1206]], "relaxed_in": "r²SCAN", "starting_structure": "a calculated one from the Alexandria database"}, "values": {"log_moment_slope_with_log_volume": 4.97, "hydrostatic_bulk_modulus_GPa": 198}, "ground_state": {"method": "r²SCAN", "program": "dft", "energy_above_hull_meV_per_atom": 35, "magnetic_order": "antiferromagnetic", "kind_of_order_is_decided_in_this_method": false}, "notes_on_the_results": {"notes": ["With 2% less and more volume (steps of 0.02 in ln V), and the shape and atoms relaxed, in the same magnetic order, the pressure changes by +4.18 and −3.73 GPa, which is a bulk modulus of 198 GPa. Each 1% of volume changes a by 0.32% and c by 0.35%.", "The integral of the spin density's size, which is 0.10 μB per atom, changes by −9.30% when squeezed and by +10.60% when stretched, so d ln m/d ln V is 4.97.", "The remaining notes are on the crystal's structure and ground state.", "The magnetic order is undecided, since the lowest states are too close to rank with confidence."]}, "run_times": {"this_property": ["r²SCAN relaxation in a fixed cell, 8 runs (16 atoms, 400 k-points, spin-polarised): from 43 s (1 step) to 77 s (3 steps) on 16 vCPUs, summing to 8.4 min."]}}